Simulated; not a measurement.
{"formula": "Y2Au3Al4Sn", "space_group": "P-4m2", "property": "optical response and colour of a metal", "method": {"name": "r²SCAN", "program": "dft", "known_error": "In our tests on 21 metals, its reflectance near 633 nm missed the measured one by 4 percentage points in the median, but by 19 to 28 in copper, TiN and AuAl₂, and in an earlier test by 38 in VN."}, "notes": ["The spectrum is that of independent particles, without local fields or spin–orbit coupling. The free electrons' damping isn't calculated, but taken as 0.1 eV. The transitions between bands are smeared by 0.1 eV, and their lifetimes, which would smooth peaks and dips, are left out.", "A reflectance is a flat surface's at normal incidence, and the colour is that of its mirror reflection in daylight. They and ε are means over polarisations. The film is free-standing and has that mean ε, and the sunlight is AM1.5G. The sphere is far smaller than the wavelength, and a value for a range is a mean over photon energy. The dip is the lowest clear local minimum from 390 to 750 nm, and its place is only rough.", "r²SCAN puts the filled d bands of Au too high, so any transitions from them begin too low, in a true metal by some tenths of an eV.", "The lowest plasmon is taken as the first energy at which ε₁ rises through zero with an ε₂ under 2, or under 5 if that zero is sharp. The strongest peak of energy loss can lie far higher. Over 8 eV ε₁ often grazes zero, so the plasmon can be many eV wide, and another zero could have counted. Its energy hasn't been tested against measurement."], "structure": {"cell": {"a": 4.283, "c": 10.959}, "sites": [["Y", "2g", 0, 0.5, 0.2573], ["Au", "1a", 0, 0, 0], ["Au", "2g", 0, 0.5, 0.6299], ["Al", "1c", 0.5, 0.5, 0.5], ["Al", "1d", 0, 0, 0.5], ["Al", "2g", 0, 0.5, 0.8502], ["Sn", "1b", 0.5, 0.5, 0]], "relaxed_in": "r²SCAN", "starting_structure": "a guess, made by putting other elements into a known structure and scaling its cell"}, "values": {"unscreened_plasma_energy_of_free_electrons_eV": 4.87, "least_unscreened_plasma_energy_over_polarisations_eV": 3.27, "polarisation_of_plasmon_and_onset": "across c", "lowest_plasmon_eV": 13.99, "interband_onset_eV": null, "reflectance_percent": {"450 nm": 52, "550 nm": 54, "633 nm": 53, "650 nm": 52}, "permittivity_at_633_nm": {"ε1": 2.1, "ε2": 21}, "dip_in_reflectance": {"wavelength_nm": 710, "reflectance_percent": 50}, "interband_ε2": {"0.5 eV": 55, "0.75 eV": 37, "1 eV": 25, "1.25 eV": 21, "1.5 eV": 18, "2 eV": 21, "3 eV": 16, "5 eV": 6.7}, "colour_CIELAB": {"L*": 78, "a*": -2, "b*": 1, "C*": 2}, "sunlight_absorbed_by_an_opaque_piece_percent": 41, "daylight_through_a_10_nm_film_percent": 22, "width_of_hyperbolic_range_eV": 0.0, "absorption_of_a_small_sphere_in_water_um2_per_um3": {"400 to 700 nm": 14, "700 to 1350 nm": 6.6}, "mean_interband_ε2_from_800_to_2500_nm": 29}, "ground_state": {"method": "r²SCAN", "program": "dft", "energy_above_hull_meV_per_atom": 66, "magnetic_order": "none"}, "notes_on_the_results": {"notes": ["The free electrons' plasma energy is 4.87 eV (5.5 across c and 3.3 along c). The plasmon is given for light polarised across c, where the crystal conducts best. That polarisation's ε₁ first rises through zero at 1.64 eV, but with an ε₂ of 16 that is too damped to count as a plasmon. The lowest zero that is sharp, or has little loss, is the plasmon at 13.99 eV.", "For light polarised across c, the ε₂ of the transitions between bands is already over 1 at 0.3 eV, the lowest energy that is looked at, so no onset is given. A clear window, in which it stays under 1 just above the plasmon, is looked for only where the plasmon lies under 5 eV.", "The absorption of a small sphere of it in water has no strong, clear peak between 0.5 and 5 eV, but rises to 77 μm² per μm³ by 5 eV. The sphere's plasmon needs ε₁ near −3.5 and a small ε₂.", "From 1.36 eV to 1.63 eV, ε₁ is negative for one polarisation and positive for another, and that is the widest of several such stretches. But to count as hyperbolic it has to be larger in size than ε₂ in both, and no such range is 0.05 eV wide. Within that stretch it comes nearest at 1.57 eV, where ε is −2.0 + 16i across c and 2.6 + 23i along c."]}, "run_times": {"this_property": ["r²SCAN single point with independent-particle optics (10 atoms, 294 k-points, 147-point k-mesh for the optics, 122 bands, k·p interpolation between the k-points): 62 s on 4 vCPUs (AMD EPYC)."]}}